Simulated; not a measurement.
{"formula": "V12Ga3Si", "space_group": "Pmmm", "property": "magnetic moments under pressure", "method": {"name": "r²SCAN, from cells of slightly less and more volume with the shape and atoms relaxed, at 0 K", "program": "dft", "known_error": "In our tests of r²SCAN on three strongly magnetic metals, the net moment's fall with pressure was within 12% of the measured one in two of them, but three times too small in YFe₂, and in 29 crystals whose d ln m/d ln V was 1 or more, another meta-GGA found no magnetic order in half, and typically differed by a factor of two in the rest."}, "notes": ["The remaining notes are on the crystal's structure and ground state.", "r²SCAN can give a metal moments that are too large, or that the real one lacks, and can choose the wrong order."], "caution": "Some of these results are doubtful; see the notes after them.", "values": {"log_moment_slope_with_log_volume": 7.14, "hydrostatic_bulk_modulus_GPa": 157}, "structure": {"cell": {"a": 4.762, "b": 4.752, "c": 9.503}, "sites": [["V", "2i", 0.2496, 0, 0], ["V", "2j", 0.2583, 0, 0.5], ["V", "2r", 0, 0.5, 0.125], ["V", "2r", 0, 0.5, 0.3762], ["V", "4v", 0.5, 0.2519, 0.257], ["Ga", "1f", 0.5, 0.5, 0], ["Ga", "2q", 0, 0, 0.2516], ["Si", "1h", 0.5, 0.5, 0.5]], "relaxed_in": "r²SCAN", "starting_structure": "a calculated one from the Alexandria database"}, "ground_state": {"method": "r²SCAN", "program": "dft", "energy_above_hull_meV_per_atom": 31, "magnetic_order": "antiferromagnetic"}, "notes_on_the_results": {"notes": ["With 2% less and more volume (steps of 0.02 in ln V), and the shape and atoms relaxed, in the same magnetic order, the pressure changes by +3.39 and −2.87 GPa, which is a bulk modulus of 157 GPa. Each 1% of volume changes a by 0.31%, b by 0.35% and c by 0.33%.", "The integral of the spin density's size, which is 0.54 μB per atom, changes by −11.13% when squeezed and by +17.41% when stretched, so d ln m/d ln V is 7.14.", "Its elastic constants didn't settle whether the structure is mechanically stable, and these results are for it with its symmetry kept.", "The remaining notes are on the crystal's structure and ground state.", "In its magnetic order, a distortion shifts atoms by up to 0.01 Å, which is averaged out in the structure that is given."]}, "run_times": {"this_property": ["r²SCAN relaxation in a fixed cell, 8 runs (32 atoms, 224 k-points, spin-polarised): from 3.5 min (3 steps) to 17 min (5 steps) on 16 vCPUs, summing to 69 min."]}}